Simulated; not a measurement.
{"material": "amorphous Al₂SiO₅", "defect": "interstitial F", "method": "These results are calculated by density functional theory, in the hybrid HSE06 unless a key names another functional. The film is modelled by 6 periodic cells, with no surface, which were chosen from 8 for a low energy, a wide gap and few dangling bonds. First the learned potential PET-MAD-S 1.6 quenched them from the melt at about 70 K/ps, with springs to keep hot anions from pairing. r²SCAN then aged each by keeping whichever of over 100 local disturbances lowered it, and r²SCAN+rVV10 relaxed it to zero stress. Plain r²SCAN then relaxed its atoms once more. Each site is a random hollow of a cell. The film only relaxes about the defect, and isn't melted or annealed with it, so an impurity that was there during growth may be bonded otherwise. The search can move the defect by a bond or more, and to another place at each charge. Our plane-wave PAW DFT code relaxed each charge at fixed volume and spin, first in r²SCAN (500 eV) from distorted starts and from the neighbouring charges' structures, and then in HSE06 (450 eV) from the best of those, at the k-point (¼, ¼, ¼), with Γ too for the band edges. Spin–orbit coupling and zero-point motion are left out. Charged cells have Kumagai and Oba's correction, and vertical levels that of Gake et al., both in our own code, with the film's dielectric constants from perturbation theory in r²SCAN, at Γ in one to three of its cells.", "known_error": "In our tests, mostly on vacancies, H and main-group guests in oxides and nitrides, a site's thermodynamic level in HSE06 moved by 0.05 eV in VASP at the same structures (root mean square), by 0.2 in a cell four times as large, and by 0.2 with 60% more starts, which moved a mean of six sites by 0.1. Most hardly moved, and a few by 1 eV or more. Those starts moved HSE06's vertical levels by 0.4 eV, and formation energies in both HSE06 and r²SCAN by 0.2, apart from two sites in Si₃N₄. Where we compared them, HSE06's gaps of such cells lay from about 1.5 eV under measured ones (SiO₂ and AlN) to about 1 over (Nb₂O₅), so whether a level near an edge is in a real film's gap isn't settled.", "check_against_measurements": "In HSE06, eleven vertical levels in amorphous oxides were 0.9 eV from measured absorption, photoemission and detrapping energies (root mean square), which misses our bar of 0.6, though an absorption also has the attraction that these leave out. The error in a change was 1.2 eV, against 2.1 for predicting none. HSE06's thermodynamic levels in two silicate glasses failed against redox potentials in melts: under 80% of pairs were in order, and changes were worse than predicting none. A melt compensates each charge and these cells don't, and the errors follow the defect's charge, by about 1 eV for each unit.", "warnings": ["Some of these results are doubtful; see the notes after them."], "definitions": "A level is the Fermi level at which two relaxed charges are equal in energy, whatever barrier lies between them. A vertical level keeps the atoms of its first charge, and has no attraction between electron and hole. Each method's edges are its own highest filled and lowest empty levels of the same cell with nothing added. They can be tail states, and they and the film's own traps can lie on the miscoordinated atoms that a fast quench leaves. U is the level at which a charge gains an electron less that at which it loses one. It is given only at sites where every carrier is on or beside the defect, so its mean needn't be the difference of the mean levels. A carrier counts as spread if under about half of it lies in a sphere of 15 atoms' volume. So small a cell can't hold a shallow, hydrogen-like state. A state with no unpaired electron is spin-restricted. Each method has its own state of each charge, which is the lowest that it found, except that one with a spread carrier has to be 0.7 eV lower to count, and one with a carrier trapped elsewhere 0.5 eV. Charges that weren't tried can be lower, as the film itself can trap further carriers. A bond is any contact within 0.45 Å of the covalent radii's sum that no third atom bridges at over 80°. Formation energies have the Fermi level at the method's own valence edge, and exchange atoms with F₂ molecules. They leave out what the glass itself gained, where undoing the defect shows a gain.", "charges_tried": ["0", "−1"], "sites": 6, "levels": [{"charges": "0/−1", "above_valence_edge_in_hse06_ev": {"mean": 1.15, "standard_deviation": 0.16, "sites": 6}, "below_conduction_edge_in_hse06_ev": {"mean": 4.59, "standard_deviation": 0.22, "sites": 6}, "above_valence_edge_by_site_in_hse06_ev": [1.13, 1.43, 1.0, 0.99, 1.22, 1.12], "above_valence_edge_where_all_carriers_are_on_or_beside_the_defect_in_hse06_ev": {"mean": 1.17, "standard_deviation": 0.07, "sites": 2}, "above_valence_edge_in_r2scan_ev": {"mean": 0.38, "standard_deviation": 0.17, "sites": 6}, "notes_on_hse06": ["At 4 of the 6 sites a carrier lies mainly on the film's atoms beyond the defect's first neighbours at charge 0, in a trap that the film has anyway or that the defect made.", "At 2 of the 6 sites the spin changes on the atoms beside the F, and hardly on the F itself."]}], "vertical_levels": [{"from_charge": "0", "to_charge": "−1", "above_valence_edge_in_hse06_ev": {"mean": 3.56, "standard_deviation": 0.04, "sites": 2}, "below_conduction_edge_in_hse06_ev": {"mean": 2.07, "standard_deviation": 0.04, "sites": 2}, "above_valence_edge_by_site_in_hse06_ev": [null, null, null, null, 3.59, 3.53], "notes_on_hse06": ["At 4 of the 6 sites there is no value, as a carrier lay away from the defect, the orbital nearest the gap wasn't the defect's, the changed state wasn't found on it, or a calculation failed. The mean leaves such sites out."]}], "states_in_hse06": [{"charge": "0", "sites_by_where_its_carriers_lie": {"some trapped elsewhere in the film": 4, "on or beside the defect": 2}, "sites_where_it_is_the_lowest_of_the_charges_tried_somewhere_in_the_gap": 6, "sites_by_unpaired_electrons": {"1": 6}, "sites_by_element_with_most_spin": {"O": 6}, "the_guests_spin_and_bonds_are_of": "the 2 of these sites with no carrier elsewhere", "spin_on_the_added_F_where_the_state_has_unpaired_electrons": {"mean": 0.04, "standard_deviation": 0.05, "sites": 2}, "bonds_of_the_added_F": {"Al": {"mean_number": 1.5, "mean_length_angstrom": 1.86}}, "formation_energy_in_hse06_ev": {"mean": -1.01, "standard_deviation": 0.33, "sites": 6}, "formation_energy_in_r2scan_ev": {"mean": -1.34, "standard_deviation": 0.31, "sites": 6}}, {"charge": "−1", "sites_where_it_is_the_lowest_of_the_charges_tried_somewhere_in_the_gap": 6, "sites_by_unpaired_electrons": {"0": 6}, "bonds_of_the_added_F": {"Al": {"mean_number": 1.5, "mean_length_angstrom": 1.81}}, "formation_energy_in_hse06_ev": {"mean": 0.13, "standard_deviation": 0.38, "sites": 6}, "formation_energy_in_r2scan_ev": {"mean": -0.96, "standard_deviation": 0.36, "sites": 6}}], "film": {"cells": 6, "atoms_in_a_cell": {"Al": 28, "O": 70, "Si": 14}, "atoms_of_all_its_cells_by_number_of_bonds_in_r2scan": {"Al": {"4": 94, "5": 68, "6": 6}, "O": {"2": 172, "3": 244, "4": 4}, "Si": {"4": 80, "5": 4}}, "density_in_r2scan_rvv10_g_per_cm3": 2.79, "static_dielectric_constant_in_r2scan": 6.5, "electronic_dielectric_constant_in_r2scan": 2.54, "gap_in_hse06_ev": 5.74, "gap_in_r2scan_ev": 4.6, "cells_found_to_trap_one_hole_stably_with_nothing_added_in_hse06": "6 of 6", "level_of_that_hole_above_valence_edge_in_hse06_ev": {"mean": 0.53, "standard_deviation": 0.25, "sites": 6}, "cells_found_to_trap_one_electron_stably_with_nothing_added_in_hse06": "3 of 6"}, "notes_on_the_results": {"warnings": ["HSE06 often shares a hole between two O in silica, as at five of our six sites of Al there, where spin resonance finds it on one."]}, "run_times": ["a batch of r²SCAN relaxations in our DFT code, 68 runs (112 to 113 atoms): 14 to 1,105 s each on 16 vCPUs (AMD EPYC).", "a batch of r²SCAN single points in our DFT code, 6 runs (112 atoms): 9 to 12 s each on 16 vCPUs (AMD EPYC).", "a batch of HSE06 relaxations in our DFT code, 25 runs (2 to 113 atoms): 12 to 1,060 s each on 16 vCPUs (AMD EPYC).", "a batch of HSE06 single points in our DFT code, 8 runs (112 to 113 atoms): 20 to 66 s each on 16 vCPUs (AMD EPYC)."]}